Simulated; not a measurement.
{"formula": "CsTa3O6(SeO3)2", "space_group": "P-3m1", "property": "relaxed structure and ground state", "method": {"name": "vdW-DF3-opt2", "program": "VASP 6.6.1", "in_general": "The crystal is relaxed with density functional theory in VASP, a plane-wave PAW code, using vdW-DF3-opt2, a nonlocal van der Waals functional, with spin. DFT starts from a learned potential's guess (PET-MAD or PET-OMat) where that lies near the starting structure, and from the starting structure too where the guess goes far. A few collinear magnetic orders are tried wherever a moment survives, and the relaxation keeps the starting symmetry unless such an order lowers it. All this is at 0 K, for perfectly ordered crystals, without zero-point energy, spin–orbit coupling or a Hubbard U. VASP gives the energies, forces and stresses, and our own optimiser moves the atoms and the cell, with the stress corrected for the finite cutoff."}, "values": {"volume_Å3_per_atom": 15.59, "density_g_per_cm3": 6.07, "formation_energy_eV_per_atom": -2.286, "band_gap_eV": 2.61, "least_direct_gap_eV": 2.61, "magnetic_order": "none"}, "structure": {"cell": {"a": 5.573, "c": 10.429}, "sites": [["Cs", "1a", 0, 0, 0], ["Ta", "1b", 0, 0, 0.5], ["Ta", "2d", "1/3", "2/3", 0.2956], ["Se", "2d", "1/3", "2/3", 0.7544], ["O", "6i", 0.1658, 0.8342, 0.3891], ["O", "6i", 0.4935, 0.5065, 0.8315]], "relaxed_in": "vdW-DF3-opt2", "starting_structure": "a measured one from the Crystallography Open Database", "before_relaxation": {"space_group": "P-3m1", "cell": {"a": 5.515, "c": 10.571}, "sites": [["Cs", "1a", 0, 0, 0], ["Ta", "1b", 0, 0, 0.5], ["Ta", "2d", "1/3", "2/3", 0.3004], ["Se", "2d", "1/3", "2/3", 0.7527], ["O", "6i", 0.166, 0.834, 0.3913], ["O", "6i", 0.4934, 0.5066, 0.8253]]}}, "measured": ["Measured at an unlisted temperature: a = 5.515 Å and c = 10.571 Å (Cao et al., Inorganic Chemistry, 2015; COD 4343180). The relaxed volume is 0.7% larger. In the measured cell, the relaxed fractional coordinates put every atom within 0.07 Å of its measured place."], "notes_on_the_results": {"notes": ["Relaxed CsTa₃O₆(SeO₃)₂: space group P-3m1, 18 atoms in the primitive cell, 15.59 Å³ per atom, 6.07 g/cm³", "Neighbours: Cs has 12 O at 3.30 Å. Ta1 has 6 O at 1.97 Å [TaO₆ octahedron]. Ta2 has 6 O (3 at 1.89 and 3 at 2.13 Å) [TaO₆ octahedron, uneven bonds, angles 85 to 96°]. Se has 3 O at 1.74 Å [SeO₃ trigonal pyramid]. O1 has 2 Ta at 1.89 and 1.97 Å (175° apart). O2 has 1 Se at 1.74 Å, 1 Ta at 2.13 Å (Se–O–Ta 114°) and 2 Cs at 3.30 Å. The shortest Ta–Ta distance is 3.86 Å.", "Formation energy: −2.286 eV per atom, from bcc Cs (space group Im-3m), bcc Ta (space group Im-3m), trigonal Se (space group P3_121) and O₂ molecules.", "Magnetism: no moments survive from a start with parallel spins.", "Band gap (vdW-DF3-opt2): 2.61 eV, direct, at Γ."]}, "run_times": {"this_calculation": ["VASP, vdW-DF3-opt2 single point, 2 runs (18 atoms): 58 s (36 k-points, spin-polarised, light settings) and 71 s (81 k-points) on 32 vCPUs.", "The learned potential PET-OMat, finite-difference Hessian to precondition DFT's relaxation (18 atoms): 9 s on 4 vCPUs (Intel Xeon).", "VASP, vdW-DF3-opt2 relaxation (18 atoms, 36 k-points, 4 steps): 3.2 min on 32 vCPUs (Intel Xeon).", "VASP, vdW-DF3-opt2 single point with band energies (18 atoms, 48 k-points, bands at 54 k-points): 1.9 min on 32 vCPUs (AMD EPYC).", "Together these used 3.9 vCPU-hours."]}}